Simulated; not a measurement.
{"formula": "Mg2Pd4CuSb", "space_group": "R-3m", "property": "Mössbauer parameters", "of": {"nucleus": "121Sb"}, "method": {"name": "r²SCAN", "program": "dft", "known_error": "In our tests its isomer shifts missed 16 measured ones by 0.5 mm/s on average, and its quadrupole couplings missed 83 measured ones of various elements, three of them Sb's, by 10% in the median."}, "notes": ["The parameters are for atoms at rest. Velocities are for the γ ray of 37.13 keV. The coupling is eQVzz, for the ground level's tabulated quadrupole moment Q of −543 mb (Stone, IAEA, INDC(NDS)-0833, 2021).", "The isomer shift is against InSb, from the density at the nucleus by a straight line that is fitted to the measured shifts of 16 sites. In our tests that line put InSb itself at +0.47 mm/s, and not at zero. How well it ranks similar crystals hasn't been tested.", "Spin–orbit coupling is left out, which can move the gradients at and beside Sb. In our tests it moved some heavy elements' by next to nothing, and Bi's in Bi₂Se₃ by over half."], "caution": "Some of these results are doubtful; see the notes after them.", "structure": {"cell": {"a": 4.436, "c": 22.037}, "sites": [["Mg", "6c", 0, 0, 0.2557], ["Pd", "6c", 0, 0, 0.1213], ["Pd", "6c", 0, 0, 0.374], ["Cu", "3a", 0, 0, 0], ["Sb", "3b", 0, 0, 0.5]], "relaxed_in": "r²SCAN", "starting_structure": "a calculated one from the Alexandria database"}, "values": {"sites": {"Sb": {"isomer_shift_mm_per_s": 2.04, "quadrupole_coupling_mm_per_s": 0.11}}}, "ground_state": {"method": "r²SCAN", "program": "dft", "energy_above_hull_meV_per_atom": 46, "magnetic_order": "none"}, "notes_on_the_results": {"notes": ["At Sb, a coarser mesh of k-points changes the quadrupole coupling by 0.07 mm/s.", "So its gradient, in 10²¹ V/m², isn't given as a value: Vzz = −0.25 along c (towards a neighbouring Pd) and η = 0.", "By Löwdin's projections, Sb's valence shell holds 1.61 s and 3.82 p electrons, of which the p orbital along the axis of Vzz holds 1.28 electrons, and the two across it 1.27 each on average. These counts move charge from anions to cations, so they compare only between sites with like neighbours, and to about 0.03 electron. In our tests an imbalance of under 0.2 electron followed the gradient poorly. In a few test crystals an s electron was worth about −19 mm/s of shift, and a p electron +1."]}, "run_times": {"this_property": ["r²SCAN single point with electric field gradients (8 atoms, 4,000 k-points): 19 s on 16 vCPUs (AMD EPYC).", "r²SCAN single point with electric field gradients (8 atoms, 1,372 k-points): 28 s on 4 vCPUs (AMD EPYC).", "r²SCAN single point (8 atoms, 864 k-points): 31 s on 4 vCPUs (AMD EPYC).", "Together these used 9.0 vCPU-minutes."]}}